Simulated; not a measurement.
{"formula": "ZrMoMn4", "space_group": "F-43m", "property": "Bader charges", "method": {"name": "r²SCAN, with Bader's analysis of the density", "program": "our DFT code", "known_error": "In our tests on over 100 crystals, our DFT code's and VASP's mean charges of an element differed by 0.01 e in the median, and by about 0.3 e at most, in perchlorates, where our DFT code's match a calculation with all the electrons."}, "notes": ["A Bader charge is not an oxidation state: in a salt it's usually smaller, and in an alloy it also counts how the atoms share the space.", "Our own script averages the atoms' charges, and gives any maximum of the density on a bond between two like atoms of a non-metal or metalloid to those atoms.", "Electrons between the atoms, as in an electride, count as an atom's unless the density has a maximum there.", "The remaining notes are on the crystal's structure and ground state.", "r²SCAN can give a metal moments that are too large, or that the real one lacks, and can choose the wrong order.", "r²SCAN's large moments on Mn made several metals' volumes over 5% too large in our tests."], "caution": "The crystal's structure or ground state is in some doubt; see the notes after the results.", "structure": {"cell": {"a": 7.142}, "sites": [["Zr", "4a", 0, 0, 0], ["Mo", "4c", 0.25, 0.25, 0.25], ["Mn", "16e", 0.6247, 0.6247, 0.6247]], "relaxed_in": "r²SCAN", "starting_structure": "a calculated one from the Alexandria database"}, "values": {"mean_charges_e": {"Zr": 1.38, "Mo": -0.33, "Mn": -0.26}, "mean_basin_volumes_Å3": {"Zr": 14.3, "Mo": 20.0, "Mn": 14.2}}, "ground_state": {"method": "r²SCAN", "program": "our DFT code", "energy_above_hull_meV_per_atom": 90, "magnetic_order": "antiferromagnetic"}, "notes_on_the_results": {"notes": ["The remaining notes are on the crystal's structure and ground state.", "In its magnetic order, a distortion strains the crystal by up to 1.1% and shifts atoms by up to 0.05 Å, which is averaged out in the structure that is given."]}, "run_times": {"this_property": ["Our DFT code, r²SCAN single point with Bader charges (12 atoms, 500 k-points, spin-polarised): 38 s on 16 vCPUs (AMD EPYC)."]}}